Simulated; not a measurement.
{"formula": "InTaO4", "space_group": "P2/c", "property": "point defect", "of": {"defect": "O vacancy", "site": ["O", "4g", 0.2404, 0.1202, 0.5993]}, "method": {"name": "DD-RSH-CAM supercell at one k-point, with the atoms held where r²SCAN left them after a search in PBEsol, and corrected for its size", "program": "VASP 6.6.1, with our DFT code for the band gap and the permittivities, and pydefect 0.10.1 for the correction", "known_error": "Seven anion vacancies' levels were 0.2 eV from measured ones on average."}, "notes": ["The remaining notes are on the crystal's structure and ground state.", "In a wide-gap oxide of Ti, V, Nb, Ta, Mo or W, the gap in r²SCAN is typically 0 to 15% below the measured edge of absorption, by our tests."], "caution": "Some of these results are doubtful; see the notes after them.", "values": {"host_band_gap_eV": 6.51, "stable_charges": [2, 0, -1, -2], "further_charges_may_be_stable": true, "transition_levels": [{"charges": "+2/0", "above_valence_band_eV": 4.14, "below_conduction_band_eV": 2.37}, {"charges": "0/-1", "above_valence_band_eV": 5.58, "below_conduction_band_eV": 0.92}, {"charges": "-1/-2", "above_valence_band_eV": 5.92, "below_conduction_band_eV": 0.58}]}, "structure": {"cell": {"a": 4.842, "b": 5.799, "c": 5.168, "beta": 91.31}, "sites": [["In", "2e", 0, 0.1771, 0.25], ["Ta", "2f", 0.5, 0.6732, 0.25], ["O", "4g", 0.2404, 0.1202, 0.5993], ["O", "4g", 0.2856, 0.397, 0.0633]], "relaxed_in": "r²SCAN", "starting_structure": "a measured one from the Crystallography Open Database"}, "ground_state": {"method": "r²SCAN", "program": "our DFT code", "energy_above_hull_meV_per_atom": 0, "magnetic_order": "none"}, "notes_on_the_results": {"notes": ["Charges from +2 to −2 were calculated, in a supercell of 96 atoms whose images lie 11.3 Å apart. There, at one mean-value k-point, away from Γ, VASP relaxed 14 defect structures with PBEsol, and then, with r²SCAN, the best at each charge that the defect held. A relaxation stops, often at its first step in the second functional, once it is predicted to gain under 4 meV more in the first or 8 meV in the second, and that gain is counted. One that runs out of steps may have up to 50 meV left. The size correction (after Kumagai and Oba) uses a static permittivity of 15 to 21 by axis. Of two sites it is on the one that is lowest at a charge of +2, by 0.12 eV in PBEsol. Its other charges were started only there, and on another site its levels may differ.", "VASP then ran DD-RSH-CAM on five of the defect's structures and on the perfect cell, with the atoms held. Those are the states that were stable in r²SCAN or might become so, and the hybrid hasn't tested any other charge. The valence-band top is the perfect cell's highest level, moved by r²SCAN's step from its k-point to the true top, and the gap of 6.5 eV is DD-RSH-CAM's by our DFT code. These values leave out spin–orbit coupling, which hardly changes the ground state's gap. DD-RSH-CAM's share of exact exchange falls from 100% at short range to 22% at long range, which is the inverse of the crystal's electronic permittivity, and is half way between at 0.3 Å. Where a band edge is made of d levels whose shell isn't full, DD-RSH-CAM's gap can be far too wide: by 1 to 3 eV in the monoxides from MnO to NiO (Liu et al., 2020, J. Phys.: Condens. Matter 32, 015502). In our tests it is 0.7 eV too wide in TiO₂, whose shell is empty, and in LiCoO₂, whose cobalt has no moment, it is 6.5 eV where HSE06 gives 4.2.", "As the Fermi level rises through the gap, the defect's charge goes from +2 to 0, then −1, then −2. (+2/0) lies 4.14 eV above the valence-band top and 2.37 eV below the conduction-band bottom. It takes more than one electron at once, but there the charge +1 lies 0.05 eV higher, so near that a negative U isn't shown. (0/−1) lies 5.58 eV above the valence-band top and 0.92 eV below the conduction-band bottom. (−1/−2) lies 5.92 eV above the valence-band top and 0.58 eV below the conduction-band bottom.", "Counting from the valence-band top, the study from r²SCAN's energies, in HSE06's gap of 5.3 eV, has (+2/0) at 3.26 eV; (0/−1) at 4.75 eV; (−1/−2) at 4.92 eV. That puts (+2/0) 2.04 eV, (0/−1) 0.55 eV and (−1/−2) 0.38 eV below HSE06's conduction-band bottom.", "At a charge of +2, its nearest Ta (at first 1.89 Å away) moves about 0.45 Å outwards, and its 2 nearest In (at first 2.15 to 2.23 Å away) move about 0.2 Å outwards. At a charge of 0, its nearest Ta (at first 1.89 Å away) moves about 0.15 Å outwards, and its 2 nearest In (at first 2.15 to 2.23 Å away) move by up to 0.5 Å inwards. At a charge of −1, with one unpaired electron and 76% of the atoms' spin on one Ta, its nearest Ta (at first 1.89 Å away) moves about 0.05 Å inwards, and its 2 nearest In (at first 2.15 to 2.23 Å away) move by 0.1 to 0.4 Å inwards. At a charge of −2, its nearest Ta (at first 1.89 Å away) moves about 0.25 Å inwards, and its 2 nearest In (at first 2.15 to 2.23 Å away) move about 0.35 Å inwards.", "At a charge of −1, DD-RSH-CAM leaves a force of 0.8 eV/Å, net of any in the perfect cell, on an atom, so that state might gain up to some tenths of an eV by relaxing."]}, "run_times": {"this_property": ["Our DFT code, r²SCAN DFPT permittivity and Born charges with their ground state (12 atoms, 72 k-points, further k-points of its own for the field's response): 11 s on 16 vCPUs (Intel Xeon).", "Our DFT code, RPA@r²SCAN dielectric matrix at one q-point with its ground state (12 atoms, 4 k-points, 1,302 empty bands, 150 eV screening cutoff): 17 s on 16 vCPUs (AMD EPYC).", "Our DFT code, DD-RSH-CAM single point (12 atoms, 36 k-points): 28 s on 16 vCPUs (AMD EPYC).", "Our DFT code, DD-RSH-CAM's screened stand-in single point with band energies (12 atoms, 36 k-points, bands at 8 k-points): 66 s on 16 vCPUs (AMD EPYC).", "Our DFT code, r²SCAN single point (12 atoms, 72 k-points): 6 s on 4 vCPUs (AMD EPYC 9R45).", "Our DFT code, HSE06 single point with band energies (12 atoms, 36 k-points, bands at 8 k-points): 49 s on 16 vCPUs (AMD EPYC).", "Our DFT code, r²SCAN single point with band energies (12 atoms, 128 k-points, bands at 4 k-points): 11 s on 4 vCPUs (AMD EPYC).", "Our DFT code, r²SCAN DFPT Γ-point phonons, permittivity and Born charges with their ground state (12 atoms, 72 k-points, further k-points of its own for the field's response): 18 s on 16 vCPUs (AMD EPYC).", "pydefect, finite-size charge corrections, 19 runs: 2 to 3 s each on 4 vCPUs (AMD EPYC), summing to 43 s.", "Its runs, timed or not, include those on the perfect crystal, and the semilocal search for the defect's structures."]}}